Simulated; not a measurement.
{"material": "amorphous B₀.₇Ba₀.₃O₁.₃₅ on GaN", "family": "amorphous insulators on GaN and silicon carbide", "design": {"channel": "GaN", "host": "B", "guest": "Ba", "share": 0.3, "nitrogen": 0}, "what": "one periodic stack of amorphous B₀.₇Ba₀.₃O₁.₃₅ and GaN(0001), with two interfaces", "formula": "Ba16Ga120B36H18N120O79", "method": "Quenched from the melt with the learned potential PET-MAD, and partly relaxed in r²SCAN with the channel's inner planes held. The barriers use this stack's line-up, HSE06 edges for the channel, and dielectric-dependent PBE0 edges for the vibrating glass. The channel is two mirrored halves, whose backs are capped with hydrogen and face each other across a gap.", "check_against_measurements": {"summary": "Barriers for holes were compared with 18 photoemission values from three groups, mostly of simple oxides on GaN. A change of insulator within one group's values was 0.63 eV off, against 1.03 eV for predicting no change, but among the metal oxides alone it was hardly better than predicting no change. Barriers for electrons failed the same check (1.6 eV off, no better than no change), and oxynitrides, the interface's own dipole and the other properties are unchecked.", "properties": {"barrier for holes": {"bar": "missed, with an error in a change of 0.63 eV, where 0.5 was allowed and predicting no change gives 1.03", "least_change_taken_as_resolved": "0.65 eV"}}, "failed": {"barrier for electrons": "an error in a change of 1.63 eV, against a bar of 0.50 and 1.60 for predicting no change"}}, "known_limit": "Against 12 measured cases on GaN and SiC, ten of this method's conduction edges were within about 0.8 eV, as often high as low. MgO's was about 3 eV too low, and that of an oxide of Al and Ti 1.5 eV too high. So a change in the barrier for electrons between insulators was no better than predicting none.", "caveats": ["By our own rule, a cell is partly crystallised if its cations' strongest Bragg peak is over half a perfect crystal's. Glassy ones have 0.15 to 0.4 of it, and some lie between.", "The hybrid's gaps of these glasses can miss those of real films by about 2 eV either way. Silica's is 9.9 eV against a measured 8.9 (Afanas'ev and Stesmans, 2000), and MgO's barriers on GaN are 2.3 eV for holes and 0.1 for electrons, against a measured 1.2 and 2.8 (Supardan and colleagues, 2019)."], "quench_ps": 13.8, "partly_crystallised": false, "strongest_bragg_peak_of_the_cations": 0.133, "barriers_ev": {"electrons": 2.767, "holes": 1.747}, "r2scan_gap_at_one_k_point_ev": 2.061, "largest_force_left_ev_angstrom": 0.283, "structure_from_learned_potential": {"lattice_angstrom": [[9.567, 5.524, 0.0], [-9.567, 5.524, 0.0], [0.0, 0.0, 52.604]], "sites_fractional": [["Ga", 0.9984, 0.5008, 0.5343], ["Ga", 0.1584, 0.8304, 0.533], ["Ga", 0.0012, 0.0039, 0.5323], ["Ga", 0.1668, 0.3321, 0.5305], ["Ga", 0.3293, 0.6657, 0.5326], ["Ga", 0.3337, 0.1628, 0.5327], ["Ga", 0.4969, 0.497, 0.5335], ["Ga", 0.6614, 0.836, 0.5343], ["Ga", 0.4994, 0.9956, 0.5334], ["Ga", 0.6691, 0.3331, 0.5338], ["Ga", 0.8354, 0.6714, 0.5328], ["Ga", 0.8314, 0.1666, 0.5346], ["N", 0.1621, 0.6652, 0.5212], ["N", 0.3313, 0.9955, 0.5219], ["N", 0.1695, 0.1674, 0.5196], ["N", 0.3328, 0.4999, 0.5208], ["N", 0.4954, 0.8289, 0.5204], ["N", 0.5009, 0.3315, 0.5222], ["N", 0.6632, 0.6671, 0.5228], ["N", 0.8321, 0.001, 0.522], ["N", 0.6642, 0.1643, 0.5211], ["N", 0.8326, 0.5029, 0.521], ["N", 0.9982, 0.8384, 0.5199], ["N", 0.0002, 0.3329, 0.5213], ["Ga", 0.1656, 0.6661, 0.4841], ["Ga", 0.3333, 0.999, 0.4843], ["Ga", 0.167, 0.1663, 0.4831], ["Ga", 0.3337, 0.5005, 0.4837], ["Ga", 0.4996, 0.8329, 0.4838], ["Ga", 0.5007, 0.333, 0.4843], ["Ga", 0.6664, 0.6673, 0.4847], ["Ga", 0.833, 0.0005, 0.4844], ["Ga", 0.6664, 0.1663, 0.4842], ["Ga", 0.8335, 0.5004, 0.4842], ["Ga", 0.9999, 0.8341, 0.4835], ["Ga", 0.9993, 0.3332, 0.4841], ["N", 0.0, 0.5, 0.4718], ["N", 0.1667, 0.8333, 0.4718], ["N", 0.0, 0.0, 0.4718], ["N", 0.1667, 0.3333, 0.4718], ["N", 0.3333, 0.6667, 0.4718], ["N", 0.3333, 0.1667, 0.4718], ["N", 0.5, 0.5, 0.4718], ["N", 0.6667, 0.8333, 0.4718], ["N", 0.5, 0.0, 0.4718], ["N", 0.6667, 0.3333, 0.4718], ["N", 0.8333, 0.6667, 0.4718], ["N", 0.8333, 0.1667, 0.4718], ["Ga", 0.0, 0.5, 0.4346], ["Ga", 0.1667, 0.8333, 0.4346], ["Ga", 0.0, 0.0, 0.4346], ["Ga", 0.1667, 0.3333, 0.4346], ["Ga", 0.3333, 0.6667, 0.4346], ["Ga", 0.3333, 0.1667, 0.4346], ["Ga", 0.5, 0.5, 0.4346], ["Ga", 0.6667, 0.8333, 0.4346], ["Ga", 0.5, 0.0, 0.4346], ["Ga", 0.6667, 0.3333, 0.4346], ["Ga", 0.8333, 0.6667, 0.4346], ["Ga", 0.8333, 0.1667, 0.4346], ["N", 0.1667, 0.6667, 0.4225], ["N", 0.3333, 1.0, 0.4225], ["N", 0.1667, 0.1667, 0.4225], ["N", 0.3333, 0.5, 0.4225], ["N", 0.5, 0.8333, 0.4225], ["N", 0.5, 0.3333, 0.4225], ["N", 0.6667, 0.6667, 0.4225], ["N", 0.8333, 1.0, 0.4225], ["N", 0.6667, 0.1667, 0.4225], ["N", 0.8333, 0.5, 0.4225], ["N", 0.0, 0.8333, 0.4225], ["N", 1.0, 0.3333, 0.4225], ["Ga", 0.1667, 0.6667, 0.3853], ["Ga", 0.3333, 1.0, 0.3853], ["Ga", 0.1667, 0.1667, 0.3853], ["Ga", 0.3333, 0.5, 0.3853], ["Ga", 0.5, 0.8333, 0.3853], ["Ga", 0.5, 0.3333, 0.3853], ["Ga", 0.6667, 0.6667, 0.3853], ["Ga", 0.8333, 1.0, 0.3853], ["Ga", 0.6667, 0.1667, 0.3853], ["Ga", 0.8333, 0.5, 0.3853], ["Ga", 0.0, 0.8333, 0.3853], ["Ga", 1.0, 0.3333, 0.3853], ["N", 0.0, 0.5, 0.3731], ["N", 0.1667, 0.8333, 0.3731], ["N", 0.0, 0.0, 0.3731], ["N", 0.1667, 0.3333, 0.3731], ["N", 0.3333, 0.6667, 0.3731], ["N", 0.3333, 0.1667, 0.3731], ["N", 0.5, 0.5, 0.3731], ["N", 0.6667, 0.8333, 0.3731], ["N", 0.5, 0.0, 0.3731], ["N", 0.6667, 0.3333, 0.3731], ["N", 0.8333, 0.6667, 0.3731], ["N", 0.8333, 0.1667, 0.3731], ["Ga", 0.0, 0.5, 0.3359], ["Ga", 0.1667, 0.8333, 0.3359], ["Ga", 0.0, 0.0, 0.3359], ["Ga", 0.1667, 0.3333, 0.3359], ["Ga", 0.3333, 0.6667, 0.3359], ["Ga", 0.3333, 0.1667, 0.3359], ["Ga", 0.5, 0.5, 0.3359], ["Ga", 0.6667, 0.8333, 0.3359], ["Ga", 0.5, 0.0, 0.3359], ["Ga", 0.6667, 0.3333, 0.3359], ["Ga", 0.8333, 0.6667, 0.3359], ["Ga", 0.8333, 0.1667, 0.3359], ["N", 0.1667, 0.6667, 0.3237], ["N", 0.3333, 1.0, 0.3237], ["N", 0.1667, 0.1667, 0.3237], ["N", 0.3333, 0.5, 0.3237], ["N", 0.5, 0.8333, 0.3237], ["N", 0.5, 0.3333, 0.3237], ["N", 0.6667, 0.6667, 0.3237], ["N", 0.8333, 1.0, 0.3237], ["N", 0.6667, 0.1667, 0.3237], ["N", 0.8333, 0.5, 0.3237], ["N", 0.0, 0.8333, 0.3237], ["N", 1.0, 0.3333, 0.3237], ["H", 0.3333, 1.0, 0.3043], ["H", 0.1667, 0.1667, 0.3043], ["H", 0.3333, 0.5, 0.3043], ["H", 0.5, 0.8333, 0.3043], ["H", 0.6667, 0.6667, 0.3043], ["H", 0.6667, 0.1667, 0.3043], ["H", 0.8333, 0.5, 0.3043], ["H", 0.0, 0.8333, 0.3043], ["H", 1.0, 0.3333, 0.3043], ["Ga", 0.9981, 0.4994, 0.0004], ["Ga", 0.1683, 0.8331, 1.0], ["Ga", 0.0056, 0.9995, 0.0002], ["Ga", 0.1666, 0.335, 0.0011], ["Ga", 0.336, 0.6672, 0.0006], ["Ga", 0.3387, 0.1729, 0.0005], ["Ga", 0.5009, 0.4981, 0.0009], ["Ga", 0.6658, 0.8325, 0.0004], ["Ga", 0.5042, 0.9994, 0.0013], ["Ga", 0.6752, 0.3371, 0.9992], ["Ga", 0.8383, 0.6716, 1.0], ["Ga", 0.8432, 0.169, 0.9983], ["N", 0.1677, 0.6656, 0.0115], ["N", 0.3363, 0.0024, 0.0111], ["N", 0.1697, 0.1685, 0.0121], ["N", 0.3346, 0.5008, 0.0124], ["N", 0.5012, 0.8329, 0.0139], ["N", 0.5084, 0.3344, 0.0127], ["N", 0.668, 0.6668, 0.0115], ["N", 0.8361, 0.9991, 0.0111], ["N", 0.6736, 0.1679, 0.0108], ["N", 0.8348, 0.5043, 0.0124], ["N", 0.0044, 0.8347, 0.0138], ["N", 0.0001, 0.3352, 0.013], ["Ga", 0.1667, 0.6665, 0.0491], ["Ga", 0.3333, 0.0001, 0.049], ["Ga", 0.1668, 0.1665, 0.0493], ["Ga", 0.3334, 0.5003, 0.0495], ["Ga", 0.5002, 0.833, 0.0501], ["Ga", 0.5017, 0.3335, 0.0495], ["Ga", 0.6673, 0.6669, 0.0491], ["Ga", 0.8338, 0.0002, 0.0488], ["Ga", 0.6684, 0.1674, 0.0487], ["Ga", 0.8333, 0.5008, 0.0493], ["Ga", 0.0004, 0.8334, 0.0498], ["Ga", 0.9995, 0.3333, 0.0495], ["N", 0.0, 0.5, 0.0615], ["N", 0.1667, 0.8333, 0.0615], ["N", 0.0, 0.0, 0.0615], ["N", 0.1667, 0.3333, 0.0615], ["N", 0.3333, 0.6667, 0.0615], ["N", 0.3333, 0.1667, 0.0615], ["N", 0.5, 0.5, 0.0615], ["N", 0.6667, 0.8333, 0.0615], ["N", 0.5, 0.0, 0.0615], ["N", 0.6667, 0.3333, 0.0615], ["N", 0.8333, 0.6667, 0.0615], ["N", 0.8333, 0.1667, 0.0615], ["Ga", 0.0, 0.5, 0.0987], ["Ga", 0.1667, 0.8333, 0.0987], ["Ga", 0.0, 0.0, 0.0987], ["Ga", 0.1667, 0.3333, 0.0987], ["Ga", 0.3333, 0.6667, 0.0987], ["Ga", 0.3333, 0.1667, 0.0987], ["Ga", 0.5, 0.5, 0.0987], ["Ga", 0.6667, 0.8333, 0.0987], ["Ga", 0.5, 0.0, 0.0987], ["Ga", 0.6667, 0.3333, 0.0987], ["Ga", 0.8333, 0.6667, 0.0987], ["Ga", 0.8333, 0.1667, 0.0987], ["N", 0.1667, 0.6667, 0.1109], ["N", 0.3333, 1.0, 0.1109], ["N", 0.1667, 0.1667, 0.1109], ["N", 0.3333, 0.5, 0.1109], ["N", 0.5, 0.8333, 0.1109], ["N", 0.5, 0.3333, 0.1109], ["N", 0.6667, 0.6667, 0.1109], ["N", 0.8333, 1.0, 0.1109], ["N", 0.6667, 0.1667, 0.1109], ["N", 0.8333, 0.5, 0.1109], ["N", 0.0, 0.8333, 0.1109], ["N", 1.0, 0.3333, 0.1109], ["Ga", 0.1667, 0.6667, 0.1481], ["Ga", 0.3333, 1.0, 0.1481], ["Ga", 0.1667, 0.1667, 0.1481], ["Ga", 0.3333, 0.5, 0.1481], ["Ga", 0.5, 0.8333, 0.1481], ["Ga", 0.5, 0.3333, 0.1481], ["Ga", 0.6667, 0.6667, 0.1481], ["Ga", 0.8333, 1.0, 0.1481], ["Ga", 0.6667, 0.1667, 0.1481], ["Ga", 0.8333, 0.5, 0.1481], ["Ga", 0.0, 0.8333, 0.1481], ["Ga", 1.0, 0.3333, 0.1481], ["N", 0.0, 0.5, 0.1603], ["N", 0.1667, 0.8333, 0.1603], ["N", 0.0, 0.0, 0.1603], ["N", 0.1667, 0.3333, 0.1603], ["N", 0.3333, 0.6667, 0.1603], ["N", 0.3333, 0.1667, 0.1603], ["N", 0.5, 0.5, 0.1603], ["N", 0.6667, 0.8333, 0.1603], ["N", 0.5, 0.0, 0.1603], ["N", 0.6667, 0.3333, 0.1603], ["N", 0.8333, 0.6667, 0.1603], ["N", 0.8333, 0.1667, 0.1603], ["Ga", 0.0, 0.5, 0.1975], ["Ga", 0.1667, 0.8333, 0.1975], ["Ga", 0.0, 0.0, 0.1975], ["Ga", 0.1667, 0.3333, 0.1975], ["Ga", 0.3333, 0.6667, 0.1975], ["Ga", 0.3333, 0.1667, 0.1975], ["Ga", 0.5, 0.5, 0.1975], ["Ga", 0.6667, 0.8333, 0.1975], ["Ga", 0.5, 0.0, 0.1975], ["Ga", 0.6667, 0.3333, 0.1975], ["Ga", 0.8333, 0.6667, 0.1975], ["Ga", 0.8333, 0.1667, 0.1975], ["N", 0.1667, 0.6667, 0.2097], ["N", 0.3333, 1.0, 0.2097], ["N", 0.1667, 0.1667, 0.2097], ["N", 0.3333, 0.5, 0.2097], ["N", 0.5, 0.8333, 0.2097], ["N", 0.5, 0.3333, 0.2097], ["N", 0.6667, 0.6667, 0.2097], ["N", 0.8333, 1.0, 0.2097], ["N", 0.6667, 0.1667, 0.2097], ["N", 0.8333, 0.5, 0.2097], ["N", 0.0, 0.8333, 0.2097], ["N", 1.0, 0.3333, 0.2097], ["H", 0.3333, 1.0, 0.229], ["H", 0.1667, 0.1667, 0.229], ["H", 0.3333, 0.5, 0.229], ["H", 0.5, 0.8333, 0.229], ["H", 0.6667, 0.6667, 0.229], ["H", 0.6667, 0.1667, 0.229], ["H", 0.8333, 0.5, 0.229], ["H", 0.0, 0.8333, 0.229], ["H", 1.0, 0.3333, 0.229], ["O", 0.2561, 0.0152, 0.817], ["B", 0.1782, 0.1639, 0.5686], ["B", 0.8336, 0.334, 0.5699], ["O", 0.2119, 0.309, 0.5674], ["B", 0.3368, 0.4279, 0.578], ["B", 0.8432, 0.4232, 0.9533], ["O", 0.2535, 0.6953, 0.8352], ["O", 0.484, 0.0677, 0.8822], ["O", 0.6685, 0.9143, 0.7799], ["B", 0.0236, 0.2647, 0.954], ["Ba", 0.3225, 0.9552, 0.74], ["O", 0.2182, 0.6713, 0.7382], ["O", 0.6977, 0.2529, 0.9016], ["O", 0.1285, 0.5604, 0.8747], ["O", 0.7127, 0.3475, 0.9639], ["O", 0.6961, 0.1869, 0.8568], ["O", 0.4529, 0.114, 0.6386], ["Ba", 0.2976, 0.92, 0.6037], ["O", 0.62, 0.8276, 0.9656], ["B", 0.1588, 0.3083, 0.9142], ["B", 0.4043, 0.4447, 0.916], ["O", 0.7182, 0.9299, 0.8421], ["B", 0.1729, 0.4088, 0.6525], ["B", 0.9898, 0.7812, 0.5795], ["O", 0.3964, 0.8687, 0.9087], ["O", 0.0243, 0.9001, 0.7157], ["O", 0.9889, 0.8119, 0.6041], ["Ba", 0.5063, 0.9738, 0.8258], ["Ba", 0.8232, 0.915, 0.9302], ["O", 0.4272, 0.5199, 0.7502], ["Ba", 0.2845, 0.6053, 0.7861], ["O", 0.1124, 0.3739, 0.8075], ["O", 0.2787, 0.4411, 0.9182], ["O", 0.3684, 0.2131, 0.9659], ["B", 0.4193, 0.3433, 0.9554], ["O", 0.4751, 0.6117, 0.8154], ["B", 0.8199, 0.2558, 0.6311], ["O", 0.4223, 0.3446, 0.9286], ["O", 0.0342, 0.2772, 0.9272], ["O", 0.6339, 0.5439, 0.8634], ["B", 0.2312, 0.6468, 0.6347], ["O", 0.2276, 0.6488, 0.6082], ["Ba", 0.7935, 0.8855, 0.7361], ["Ba", 0.5481, 0.9464, 0.6583], ["B", 0.4732, 0.9361, 0.8883], ["O", 0.7734, 0.976, 0.8869], ["O", 0.306, 0.3857, 0.8311], ["B", 0.6167, 0.1985, 0.8752], ["O", 0.1301, 0.8239, 0.9651], ["O", 0.2865, 0.1396, 0.5679], ["O", 0.813, 0.3633, 0.6262], ["O", 0.5568, 0.585, 0.6784], ["O", 0.8303, 0.2074, 0.5687], ["O", 0.4319, 0.5643, 0.8602], ["O", 0.877, 0.719, 0.9657], ["B", 0.1921, 0.6293, 0.8551], ["B", 0.5514, 0.5773, 0.758], ["O", 0.4756, 0.4683, 0.9668], ["B", 0.4071, 0.5253, 0.8342], ["O", 0.4374, 0.8851, 0.7777], ["O", 0.0121, 0.1136, 0.758], ["O", 0.0022, 0.8214, 0.9144], ["O", 0.6908, 0.7182, 0.6395], ["B", 0.6233, 0.6494, 0.6589], ["B", 0.0516, 0.858, 0.8924], ["O", 0.0399, 0.0666, 0.5669], ["O", 0.6623, 0.9316, 0.7021], ["O", 0.3053, 0.4911, 0.5971], ["B", 0.6617, 0.4421, 0.8733], ["Ba", 0.4688, 0.1079, 0.9322], ["O", 0.0211, 0.9664, 0.9657], ["Ba", 0.9323, 0.2387, 0.8742], ["O", 0.3677, 0.7137, 0.9658], ["B", 0.5244, 0.552, 0.8747], ["O", 0.1129, 0.8122, 0.5669], ["B", 0.1209, 0.9965, 0.7029], ["O", 0.8931, 0.1766, 0.9639], ["B", 0.1352, 0.1406, 0.7532], ["B", 0.5707, 0.9201, 0.5811], ["O", 0.5151, 0.3644, 0.6331], ["B", 0.5651, 0.9225, 0.7675], ["B", 0.2782, 0.5965, 0.5901], ["O", 0.8592, 0.7101, 0.5671], ["O", 0.1067, 0.8991, 0.8709], ["Ba", 0.8837, 0.1201, 0.8025], ["O", 0.6786, 0.6435, 0.7643], ["O", 0.5391, 0.8884, 0.8721], ["O", 0.188, 0.3107, 0.6596], ["O", 0.2263, 0.0934, 0.6923], ["O", 0.859, 0.4461, 0.927], ["O", 0.5682, 0.9166, 0.6066], ["O", 0.7102, 0.231, 0.801], ["B", 0.4975, 0.8331, 0.9646], ["O", 0.8225, 0.1458, 0.6366], ["O", 0.4849, 0.995, 0.7045], ["B", 0.1608, 0.3202, 0.8249], ["O", 0.1459, 0.3331, 0.9667], ["Ba", 0.7367, 0.5291, 0.6058], ["O", 0.2919, 0.7618, 0.6478], ["O", 0.0789, 0.1998, 0.838], ["O", 0.4648, 0.4732, 0.5686], ["O", 0.1547, 0.5095, 0.6455], ["B", 0.1294, 0.9607, 0.8107], ["B", 0.5797, 0.9673, 0.7152], ["O", 0.2567, 0.1673, 0.7475], ["O", 0.6546, 0.8762, 0.5681], ["Ba", 0.7396, 0.7093, 0.8166], ["O", 0.5118, 0.5358, 0.9007], ["O", 0.0035, 0.9096, 0.804], ["O", 0.9694, 0.4836, 0.9656], ["O", 0.777, 0.4869, 0.8885], ["O", 0.7089, 0.339, 0.5684], ["O", 0.3056, 0.6533, 0.5669], ["O", 0.9583, 0.4588, 0.5683], ["O", 0.5926, 0.9762, 0.7423], ["Ba", 0.1701, 0.6502, 0.9274], ["B", 0.7299, 0.3495, 0.808], ["Ba", 0.3482, 0.3649, 0.7012], ["B", 0.2142, 0.5838, 0.7222], ["B", 0.6841, 0.9333, 0.8668], ["B", 0.7747, 0.3924, 0.9061], ["O", 0.1547, 0.2224, 0.8965], ["O", 0.507, 0.9635, 0.9664], ["Ba", 0.8372, 0.9546, 0.6065], ["Ba", 0.2768, 0.1632, 0.8609], ["B", 0.4842, 0.2399, 0.6362], ["O", 0.7495, 0.4681, 0.814], ["B", 0.0099, 0.8346, 0.964], ["O", 0.4934, 0.9686, 0.5678], ["O", 0.5686, 0.3052, 0.8695], ["O", 0.2101, 0.493, 0.7075]]}, "structure_after_r2scan": {"lattice_angstrom": [[9.567, 5.524, 0.0], [-9.567, 5.524, 0.0], [0.0, 0.0, 52.604]], "sites_fractional": [["Ga", 0.9986, 0.4993, 0.5347], ["Ga", 0.1614, 0.8307, 0.5332], ["Ga", 0.0018, 0.0033, 0.5324], ["Ga", 0.1669, 0.332, 0.5307], ["Ga", 0.3297, 0.6655, 0.5326], ["Ga", 0.3344, 0.163, 0.5331], ["Ga", 0.4966, 0.4968, 0.534], ["Ga", 0.6613, 0.8342, 0.534], ["Ga", 0.5013, 0.9955, 0.5337], ["Ga", 0.6696, 0.3321, 0.5343], ["Ga", 0.8377, 0.6711, 0.5339], ["Ga", 0.8321, 0.1652, 0.5341], ["N", 0.1619, 0.6642, 0.5213], ["N", 0.3333, 0.9965, 0.522], ["N", 0.17, 0.1674, 0.5197], ["N", 0.3327, 0.4995, 0.5208], ["N", 0.4959, 0.8286, 0.5202], ["N", 0.5018, 0.3317, 0.5225], ["N", 0.665, 0.6661, 0.5231], ["N", 0.8326, 0.9996, 0.5219], ["N", 0.6651, 0.1642, 0.521], ["N", 0.8332, 0.5023, 0.5214], ["N", 0.9996, 0.8377, 0.5203], ["N", 0.0008, 0.3328, 0.5212], ["Ga", 0.1653, 0.6658, 0.4843], ["Ga", 0.3336, 0.9992, 0.4845], ["Ga", 0.1671, 0.1664, 0.4832], ["Ga", 0.3337, 0.5005, 0.4838], ["Ga", 0.4996, 0.8329, 0.4838], ["Ga", 0.5009, 0.3331, 0.4846], ["Ga", 0.6668, 0.6669, 0.485], ["Ga", 0.8332, 0.0004, 0.4844], ["Ga", 0.6663, 0.1664, 0.4843], ["Ga", 0.8335, 0.5005, 0.4845], ["Ga", 0.9999, 0.8338, 0.4838], ["Ga", 0.9996, 0.3335, 0.4841], ["N", 0.0, 0.5, 0.4718], ["N", 0.1667, 0.8333, 0.4718], ["N", 0.0, 0.0, 0.4718], ["N", 0.1667, 0.3333, 0.4718], ["N", 0.3333, 0.6667, 0.4718], ["N", 0.3333, 0.1667, 0.4718], ["N", 0.5, 0.5, 0.4718], ["N", 0.6667, 0.8333, 0.4718], ["N", 0.5, 0.0, 0.4718], ["N", 0.6667, 0.3333, 0.4718], ["N", 0.8333, 0.6667, 0.4718], ["N", 0.8333, 0.1667, 0.4718], ["Ga", 0.0, 0.5, 0.4346], ["Ga", 0.1667, 0.8333, 0.4346], ["Ga", 0.0, 0.0, 0.4346], ["Ga", 0.1667, 0.3333, 0.4346], ["Ga", 0.3333, 0.6667, 0.4346], ["Ga", 0.3333, 0.1667, 0.4346], ["Ga", 0.5, 0.5, 0.4346], ["Ga", 0.6667, 0.8333, 0.4346], ["Ga", 0.5, 0.0, 0.4346], ["Ga", 0.6667, 0.3333, 0.4346], ["Ga", 0.8333, 0.6667, 0.4346], ["Ga", 0.8333, 0.1667, 0.4346], ["N", 0.1667, 0.6667, 0.4225], ["N", 0.3333, 1.0, 0.4225], ["N", 0.1667, 0.1667, 0.4225], ["N", 0.3333, 0.5, 0.4225], ["N", 0.5, 0.8333, 0.4225], ["N", 0.5, 0.3333, 0.4225], ["N", 0.6667, 0.6667, 0.4225], ["N", 0.8333, 1.0, 0.4225], ["N", 0.6667, 0.1667, 0.4225], ["N", 0.8333, 0.5, 0.4225], ["N", 0.0, 0.8333, 0.4225], ["N", 1.0, 0.3333, 0.4225], ["Ga", 0.1667, 0.6667, 0.3853], ["Ga", 0.3333, 1.0, 0.3853], ["Ga", 0.1667, 0.1667, 0.3853], ["Ga", 0.3333, 0.5, 0.3853], ["Ga", 0.5, 0.8333, 0.3853], ["Ga", 0.5, 0.3333, 0.3853], ["Ga", 0.6667, 0.6667, 0.3853], ["Ga", 0.8333, 1.0, 0.3853], ["Ga", 0.6667, 0.1667, 0.3853], ["Ga", 0.8333, 0.5, 0.3853], ["Ga", 0.0, 0.8333, 0.3853], ["Ga", 1.0, 0.3333, 0.3853], ["N", 0.0, 0.5, 0.3731], ["N", 0.1667, 0.8333, 0.3731], ["N", 0.0, 0.0, 0.3731], ["N", 0.1667, 0.3333, 0.3731], ["N", 0.3333, 0.6667, 0.3731], ["N", 0.3333, 0.1667, 0.3731], ["N", 0.5, 0.5, 0.3731], ["N", 0.6667, 0.8333, 0.3731], ["N", 0.5, 0.0, 0.3731], ["N", 0.6667, 0.3333, 0.3731], ["N", 0.8333, 0.6667, 0.3731], ["N", 0.8333, 0.1667, 0.3731], ["Ga", 0.0, 0.5, 0.3359], ["Ga", 0.1667, 0.8333, 0.3359], ["Ga", 0.0, 0.0, 0.3359], ["Ga", 0.1667, 0.3333, 0.3359], ["Ga", 0.3333, 0.6667, 0.3359], ["Ga", 0.3333, 0.1667, 0.3359], ["Ga", 0.5, 0.5, 0.3359], ["Ga", 0.6667, 0.8333, 0.3359], ["Ga", 0.5, 0.0, 0.3359], ["Ga", 0.6667, 0.3333, 0.3359], ["Ga", 0.8333, 0.6667, 0.3359], ["Ga", 0.8333, 0.1667, 0.3359], ["N", 0.1667, 0.6667, 0.3237], ["N", 0.3333, 1.0, 0.3237], ["N", 0.1667, 0.1667, 0.3237], ["N", 0.3333, 0.5, 0.3237], ["N", 0.5, 0.8333, 0.3237], ["N", 0.5, 0.3333, 0.3237], ["N", 0.6667, 0.6667, 0.3237], ["N", 0.8333, 1.0, 0.3237], ["N", 0.6667, 0.1667, 0.3237], ["N", 0.8333, 0.5, 0.3237], ["N", 0.0, 0.8333, 0.3237], ["N", 1.0, 0.3333, 0.3237], ["H", 0.3333, 1.0, 0.3043], ["H", 0.1667, 0.1667, 0.3043], ["H", 0.3333, 0.5, 0.3043], ["H", 0.5, 0.8333, 0.3043], ["H", 0.6667, 0.6667, 0.3043], ["H", 0.6667, 0.1667, 0.3043], ["H", 0.8333, 0.5, 0.3043], ["H", 0.0, 0.8333, 0.3043], ["H", 1.0, 0.3333, 0.3043], ["Ga", 0.9947, 0.4984, 1.0], ["Ga", 0.1689, 0.8343, 0.0004], ["Ga", 0.0045, 0.0006, 0.0003], ["Ga", 0.1641, 0.3352, 0.0], ["Ga", 0.335, 0.6683, 0.0001], ["Ga", 0.3388, 0.1766, 0.0004], ["Ga", 0.5005, 0.4998, 0.0005], ["Ga", 0.6627, 0.8345, 0.9999], ["Ga", 0.502, 0.0019, 0.0002], ["Ga", 0.6726, 0.3379, 0.9996], ["Ga", 0.8374, 0.6727, 0.9998], ["Ga", 0.8402, 0.1679, 0.9989], ["N", 0.1658, 0.6652, 0.0112], ["N", 0.3357, 0.0052, 0.0111], ["N", 0.1687, 0.17, 0.012], ["N", 0.3327, 0.5008, 0.0118], ["N", 0.4991, 0.8352, 0.0136], ["N", 0.5075, 0.3369, 0.013], ["N", 0.6675, 0.6693, 0.0111], ["N", 0.8346, 0.9983, 0.0114], ["N", 0.6716, 0.168, 0.0108], ["N", 0.834, 0.5058, 0.0125], ["N", 0.0041, 0.8357, 0.0137], ["N", 0.999, 0.3356, 0.0128], ["Ga", 0.1663, 0.6661, 0.049], ["Ga", 0.3337, 0.0008, 0.049], ["Ga", 0.1667, 0.167, 0.0492], ["Ga", 0.3329, 0.5001, 0.0491], ["Ga", 0.5, 0.8335, 0.0499], ["Ga", 0.5016, 0.3339, 0.0496], ["Ga", 0.6672, 0.6673, 0.0489], ["Ga", 0.8334, 0.9997, 0.0489], ["Ga", 0.6677, 0.167, 0.0487], ["Ga", 0.8334, 0.5011, 0.0493], ["Ga", 0.0003, 0.8335, 0.0498], ["Ga", 0.9997, 0.3336, 0.0494], ["N", 0.0, 0.5, 0.0615], ["N", 0.1667, 0.8333, 0.0615], ["N", 0.0, 0.0, 0.0615], ["N", 0.1667, 0.3333, 0.0615], ["N", 0.3333, 0.6667, 0.0615], ["N", 0.3333, 0.1667, 0.0615], ["N", 0.5, 0.5, 0.0615], ["N", 0.6667, 0.8333, 0.0615], ["N", 0.5, 0.0, 0.0615], ["N", 0.6667, 0.3333, 0.0615], ["N", 0.8333, 0.6667, 0.0615], ["N", 0.8333, 0.1667, 0.0615], ["Ga", 0.0, 0.5, 0.0987], ["Ga", 0.1667, 0.8333, 0.0987], ["Ga", 0.0, 0.0, 0.0987], ["Ga", 0.1667, 0.3333, 0.0987], ["Ga", 0.3333, 0.6667, 0.0987], ["Ga", 0.3333, 0.1667, 0.0987], ["Ga", 0.5, 0.5, 0.0987], ["Ga", 0.6667, 0.8333, 0.0987], ["Ga", 0.5, 0.0, 0.0987], ["Ga", 0.6667, 0.3333, 0.0987], ["Ga", 0.8333, 0.6667, 0.0987], ["Ga", 0.8333, 0.1667, 0.0987], ["N", 0.1667, 0.6667, 0.1109], ["N", 0.3333, 1.0, 0.1109], ["N", 0.1667, 0.1667, 0.1109], ["N", 0.3333, 0.5, 0.1109], ["N", 0.5, 0.8333, 0.1109], ["N", 0.5, 0.3333, 0.1109], ["N", 0.6667, 0.6667, 0.1109], ["N", 0.8333, 1.0, 0.1109], ["N", 0.6667, 0.1667, 0.1109], ["N", 0.8333, 0.5, 0.1109], ["N", 0.0, 0.8333, 0.1109], ["N", 1.0, 0.3333, 0.1109], ["Ga", 0.1667, 0.6667, 0.1481], ["Ga", 0.3333, 1.0, 0.1481], ["Ga", 0.1667, 0.1667, 0.1481], ["Ga", 0.3333, 0.5, 0.1481], ["Ga", 0.5, 0.8333, 0.1481], ["Ga", 0.5, 0.3333, 0.1481], ["Ga", 0.6667, 0.6667, 0.1481], ["Ga", 0.8333, 1.0, 0.1481], ["Ga", 0.6667, 0.1667, 0.1481], ["Ga", 0.8333, 0.5, 0.1481], ["Ga", 0.0, 0.8333, 0.1481], ["Ga", 1.0, 0.3333, 0.1481], ["N", 0.0, 0.5, 0.1603], ["N", 0.1667, 0.8333, 0.1603], ["N", 0.0, 0.0, 0.1603], ["N", 0.1667, 0.3333, 0.1603], ["N", 0.3333, 0.6667, 0.1603], ["N", 0.3333, 0.1667, 0.1603], ["N", 0.5, 0.5, 0.1603], ["N", 0.6667, 0.8333, 0.1603], ["N", 0.5, 0.0, 0.1603], ["N", 0.6667, 0.3333, 0.1603], ["N", 0.8333, 0.6667, 0.1603], ["N", 0.8333, 0.1667, 0.1603], ["Ga", 0.0, 0.5, 0.1975], ["Ga", 0.1667, 0.8333, 0.1975], ["Ga", 0.0, 0.0, 0.1975], ["Ga", 0.1667, 0.3333, 0.1975], ["Ga", 0.3333, 0.6667, 0.1975], ["Ga", 0.3333, 0.1667, 0.1975], ["Ga", 0.5, 0.5, 0.1975], ["Ga", 0.6667, 0.8333, 0.1975], ["Ga", 0.5, 0.0, 0.1975], ["Ga", 0.6667, 0.3333, 0.1975], ["Ga", 0.8333, 0.6667, 0.1975], ["Ga", 0.8333, 0.1667, 0.1975], ["N", 0.1667, 0.6667, 0.2097], ["N", 0.3333, 1.0, 0.2097], ["N", 0.1667, 0.1667, 0.2097], ["N", 0.3333, 0.5, 0.2097], ["N", 0.5, 0.8333, 0.2097], ["N", 0.5, 0.3333, 0.2097], ["N", 0.6667, 0.6667, 0.2097], ["N", 0.8333, 1.0, 0.2097], ["N", 0.6667, 0.1667, 0.2097], ["N", 0.8333, 0.5, 0.2097], ["N", 0.0, 0.8333, 0.2097], ["N", 1.0, 0.3333, 0.2097], ["H", 0.3333, 1.0, 0.229], ["H", 0.1667, 0.1667, 0.229], ["H", 0.3333, 0.5, 0.229], ["H", 0.5, 0.8333, 0.229], ["H", 0.6667, 0.6667, 0.229], ["H", 0.6667, 0.1667, 0.229], ["H", 0.8333, 0.5, 0.229], ["H", 0.0, 0.8333, 0.229], ["H", 1.0, 0.3333, 0.229], ["O", 0.1968, 0.0076, 0.8096], ["B", 0.1774, 0.1645, 0.5688], ["B", 0.8336, 0.3272, 0.5701], ["O", 0.206, 0.3084, 0.5677], ["B", 0.3302, 0.4301, 0.5782], ["B", 0.8316, 0.411, 0.9536], ["O", 0.2345, 0.7091, 0.8376], ["O", 0.4481, 0.0389, 0.8824], ["O", 0.652, 0.9125, 0.7891], ["B", 0.0131, 0.2364, 0.9541], ["Ba", 0.3342, 0.9813, 0.7419], ["O", 0.1845, 0.699, 0.7386], ["O", 0.645, 0.2231, 0.9057], ["O", 0.1066, 0.5586, 0.8755], ["O", 0.7043, 0.3503, 0.9649], ["O", 0.673, 0.1776, 0.8612], ["O", 0.491, 0.1082, 0.6442], ["Ba", 0.3214, 0.94, 0.6052], ["O", 0.6165, 0.8379, 0.9654], ["B", 0.1422, 0.2365, 0.9154], ["B", 0.3815, 0.4243, 0.9137], ["O", 0.7095, 0.9274, 0.8445], ["B", 0.1454, 0.4315, 0.6551], ["B", 0.0045, 0.7796, 0.5803], ["O", 0.3749, 0.8443, 0.9097], ["O", 0.062, 0.944, 0.7195], ["O", 0.0048, 0.8019, 0.6054], ["Ba", 0.5003, 0.9549, 0.8278], ["Ba", 0.8196, 0.9091, 0.9305], ["O", 0.3867, 0.5454, 0.7509], ["Ba", 0.2326, 0.6129, 0.786], ["O", 0.0941, 0.3932, 0.8135], ["O", 0.2416, 0.3804, 0.9135], ["O", 0.3683, 0.2217, 0.9659], ["B", 0.4267, 0.3518, 0.9549], ["O", 0.42, 0.6052, 0.8128], ["B", 0.8182, 0.2047, 0.6305], ["O", 0.4298, 0.3529, 0.928], ["O", 0.0164, 0.2087, 0.9278], ["O", 0.5949, 0.513, 0.8647], ["B", 0.2203, 0.6579, 0.6339], ["O", 0.2222, 0.6551, 0.6075], ["Ba", 0.8236, 0.8974, 0.7427], ["Ba", 0.5482, 0.9066, 0.663], ["B", 0.4544, 0.9177, 0.8901], ["O", 0.7756, 0.9858, 0.8888], ["O", 0.279, 0.4093, 0.8409], ["B", 0.5797, 0.176, 0.8785], ["O", 0.1359, 0.8308, 0.9652], ["O", 0.2893, 0.1454, 0.5682], ["O", 0.827, 0.3159, 0.6226], ["O", 0.5303, 0.609, 0.6715], ["O", 0.8319, 0.2023, 0.5681], ["O", 0.4615, 0.6167, 0.8571], ["O", 0.8823, 0.7216, 0.9656], ["B", 0.1703, 0.6346, 0.8566], ["B", 0.5111, 0.5958, 0.7583], ["O", 0.4831, 0.4766, 0.9663], ["B", 0.3837, 0.5452, 0.8353], ["O", 0.4286, 0.8831, 0.7775], ["O", 0.0355, 0.157, 0.7621], ["O", 0.0479, 0.8055, 0.9124], ["O", 0.7019, 0.6868, 0.6351], ["B", 0.6147, 0.64, 0.6532], ["B", 0.0527, 0.837, 0.8891], ["O", 0.0407, 0.0626, 0.5671], ["O", 0.674, 0.9091, 0.7069], ["O", 0.298, 0.4933, 0.5974], ["B", 0.6162, 0.4132, 0.8766], ["Ba", 0.3662, 0.0567, 0.9304], ["O", 0.0235, 0.9693, 0.9656], ["Ba", 0.9099, 0.2482, 0.8792], ["O", 0.3636, 0.7115, 0.9654], ["B", 0.5054, 0.5546, 0.874], ["O", 0.1277, 0.8182, 0.5673], ["B", 0.1474, 0.0418, 0.7052], ["O", 0.8832, 0.1638, 0.9647], ["B", 0.1578, 0.1839, 0.7563], ["B", 0.5691, 0.9113, 0.5813], ["O", 0.5832, 0.3676, 0.6424], ["B", 0.5621, 0.9153, 0.7717], ["B", 0.2748, 0.6008, 0.5901], ["O", 0.8715, 0.7094, 0.5683], ["O", 0.0627, 0.8729, 0.8662], ["Ba", 0.8764, 0.1365, 0.8048], ["O", 0.6385, 0.6499, 0.7641], ["O", 0.5369, 0.8832, 0.8758], ["O", 0.168, 0.3413, 0.6639], ["O", 0.2431, 0.1406, 0.6931], ["O", 0.8388, 0.4133, 0.9269], ["O", 0.5598, 0.8992, 0.6065], ["O", 0.686, 0.2267, 0.8034], ["B", 0.4895, 0.8365, 0.9638], ["O", 0.8107, 0.0936, 0.6388], ["O", 0.4856, 0.9578, 0.7102], ["B", 0.1395, 0.3399, 0.8315], ["O", 0.1367, 0.3222, 0.9655], ["Ba", 0.7904, 0.5223, 0.6098], ["O", 0.2912, 0.7721, 0.6469], ["O", 0.0565, 0.212, 0.8428], ["O", 0.4571, 0.4757, 0.5686], ["O", 0.1235, 0.5249, 0.6452], ["B", 0.071, 0.9536, 0.8032], ["B", 0.5886, 0.9405, 0.7202], ["O", 0.2767, 0.2082, 0.7493], ["O", 0.6525, 0.8673, 0.568], ["Ba", 0.6923, 0.7097, 0.8168], ["O", 0.4705, 0.5363, 0.8992], ["O", 0.9446, 0.9037, 0.7965], ["O", 0.9607, 0.4753, 0.9652], ["O", 0.7256, 0.4588, 0.8935], ["O", 0.7091, 0.3331, 0.5688], ["O", 0.3053, 0.655, 0.5667], ["O", 0.9574, 0.455, 0.5687], ["O", 0.6189, 0.9609, 0.7472], ["Ba", 0.1541, 0.6358, 0.9275], ["B", 0.6967, 0.3441, 0.8086], ["Ba", 0.342, 0.4109, 0.702], ["B", 0.1955, 0.626, 0.7212], ["B", 0.6813, 0.9349, 0.8695], ["B", 0.7299, 0.3618, 0.9096], ["O", 0.155, 0.1388, 0.9035], ["O", 0.4888, 0.962, 0.9652], ["Ba", 0.8292, 0.9182, 0.6052], ["Ba", 0.2404, 0.138, 0.8567], ["B", 0.5392, 0.2387, 0.6438], ["O", 0.7079, 0.4608, 0.8131], ["B", 0.014, 0.8384, 0.9643], ["O", 0.4998, 0.9695, 0.568], ["O", 0.5258, 0.2767, 0.872], ["O", 0.2042, 0.5474, 0.705]]}, "definitions": "The barrier for holes is the channel's valence edge less the insulator's, and that for electrons is the insulator's conduction edge less the channel's. By our own rule, the glass's valence edge passes over one filled level for every 20 anions, which in oxides usually puts it 0.2 to 0.7 eV under the highest, and with nitrogen can put it further. Its conduction edge passes over up to as many empty levels that are spread over fewer than ten atoms.", "run_times": ["r²SCAN and HSE06 on the channel's crystal (4 atoms): 11 s on 16 vCPUs (Intel Xeon).", "melt, quench and vibrations of the glass with PET-MAD, 6 runs (115 atoms): 1,109 to 2,921 s each on 4 vCPUs (AMD EPYC, Intel Xeon).", "r²SCAN relaxation of the glass in the DFT code, 6 runs (115 atoms): 642 to 1,102 s each on 16 vCPUs (AMD EPYC, Intel Xeon).", "levels of the glass in the DFT code, once with HSE06 and twice with dielectric-dependent PBE0, 6 runs (115 atoms): 275 to 688 s each on 16 vCPUs (AMD EPYC, Intel Xeon).", "melt and quench of the insulator on the channel with PET-MAD, 10 runs (299 atoms): 815 to 1,498 s each on 16 vCPUs (AMD EPYC, Intel Xeon).", "r²SCAN relaxation of the stack in the DFT code, 10 runs (389 atoms): 506 to 1,029 s each on 16 vCPUs (AMD EPYC, Intel Xeon)."]}